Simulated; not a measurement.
{"formula": "ZnAlAsS", "space_group": "R3m", "property": "point defect", "of": {"defect": "Si on Al's site"}, "method": {"name": "r²SCAN supercell at one k-point, searched from several starting structures in PBEsol, corrected for its size, and set against HSE06's band edges", "program": "VASP 6.6.1, with our DFT code for the band edges and the permittivity, and pydefect 0.10.1 for the correction", "known_error": "Twenty donors' levels were 0.15 eV from measured ones on average, but the seven deeper than 0.1 eV were 0.4 off and the worst 1.4; formation energies were 0.5 eV off for Schottky and Frenkel pairs, nearly all in halides, and a like calculation of neutral oxygen vacancies was 0.8 eV off."}, "notes": ["Charges from +1 to −1 were calculated, in a supercell of 48 atoms whose images lie 10.4 Å apart. There, at one mean-value k-point, away from Γ, VASP relaxed twelve defect structures with PBEsol, and then, with r²SCAN, the best at each charge that the defect held. A relaxation stops, often at its first step in the second functional, once it is predicted to gain under 4 meV more in the first or 8 meV in the second, and that gain is counted. One that runs out of steps may have up to 50 meV left. The size correction (after Kumagai and Oba) uses a static permittivity of 9.5 to 9.9 by axis.", "Only the nearest neighbours are listed, so longer bonds may be left out.", "The remaining notes are on the crystal's structure and ground state.", "The gap in r²SCAN is typically 20 to 30% too narrow, by our tests."], "structure": {"cell": {"a": 3.932, "c": 19.068}, "sites": [["Zn", "3a", 0, 0, 0], ["Al", "3a", 0, 0, 0.4972], ["As", "3a", 0, 0, 0.8733], ["S", "3a", 0, 0, 0.3762]], "relaxed_in": "r²SCAN", "starting_structure": "a calculated one from the Alexandria database"}, "values": {"host_band_gap_eV": 2.27, "stable_charges": [1, 0], "transition_levels": [{"charges": "+1/0", "above_valence_band_eV": 2.24, "below_conduction_band_eV": 0.03, "kind": "shallow donor"}], "formation_energy_with_fermi_level_at_valence_band_top_eV": {"+1": -0.7, "0": 1.54, "-1": 3.96}, "formation_energy_with_fermi_level_in_mid_gap_eV": 0.43, "growth_for_these_energies": {"favours_the_defect": "most", "chemical_potentials_from_elements_at_0_K_eV": {"Si": 0.0, "Al": -0.9}, "in_equilibrium_with": ["elemental Si", "solid AlAs from the Materials Project", "solid ZnS from the Materials Project", "solid ZnAl₂S₄ from the Materials Project", "solid ZnSiAs₂ from the Materials Project"]}}, "ground_state": {"method": "r²SCAN", "program": "our DFT code", "energy_above_hull_meV_per_atom": 3, "magnetic_order": "none"}, "notes_on_the_results": {"notes": ["Aligned by the mean electrostatic potential, HSE06's valence-band top lies 0.27 eV below r²SCAN's, and its conduction-band bottom 0.19 eV above r²SCAN's, whose gap is 1.81 eV with the supercell's settings. Unless it is said below, a deep level stays put while those edges move, so its depth changes by that edge's shift.", "The level (+1/0) is shallow: no deeper state of its electron was found by a search that began in PBEsol, and a hydrogen-like model with a calculated band mass of 0.21 free-electron masses binds it by roughly 0.03 eV. No negative state was found to be stable in the gap (though the crossing (+1/−1) lies only 0.06 eV inside the conduction band).", "At a charge of +1, it has 1 S at 2.22 Å and 3 As at 2.35 Å, where Al had 1 S at 2.31 Å and 3 As at 2.41 Å.", "At a charge of −1 it or the atoms near it can rearrange, but the best such structure that was found misses being stable by 0.15 eV where it comes nearest: it has 1 S at 2.19 Å, 2 As at 2.39 Å and 1 Zn at 2.46 Å, where Al had 1 S at 2.31 Å and 3 As at 2.41 Å (of which 1 As is now 3.44 Å away), and lies 1.2 Å off the site.", "These energies put the crystal 3 meV per atom above its competing phases of other formulas, which is within the functional's error, so it is taken as level with them, which narrows the chemical potentials' range or fixes them.", "With the Fermi level less than 0.70 eV above the valence-band top its energy is below zero, so it would form until it had pushed the Fermi level back."]}, "run_times": {"this_property": ["Our DFT code, r²SCAN single point (4 atoms, 108 k-points): 5 s on 4 vCPUs (AMD EPYC).", "Our DFT code, HSE06 single point (4 atoms, 108 k-points): 8 s on 16 vCPUs (AMD EPYC).", "Our DFT code, r²SCAN single point with band energies (4 atoms, 256 k-points, bands at 4 k-points): 6 s on 4 vCPUs (AMD EPYC).", "Our DFT code, r²SCAN DFPT Γ-point phonons, permittivity and Born charges with their ground state (4 atoms, 196 k-points, further k-points of its own for the field's response): 27 s on 4 vCPUs (AMD EPYC).", "pydefect, finite-size charge corrections, 14 runs: 2 to 4 s each on 4 vCPUs, summing to 30 s.", "Its runs, timed or not, include those on the perfect crystal, and any on an element, but not those behind its hull of competing phases."]}}